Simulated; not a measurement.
{"material": "amorphous SiO₂/largely crystalline HfO₂ with an oxide layer of 75% Sc and 25% C", "family": "dipole layers between amorphous silica and largely crystalline hafnia", "design": {"dopant": "Sc", "codopant": "C", "share": 25}, "added_cations_1e14_per_cm2": {"C": 1.81, "Sc": 5.44}, "method": "Learned potentials made this structure. NEP89 quenched the two films, and PET-MAD relaxed them, and then, with every mass set to 25 u, melted the middle of the stack at 5000 K, held it at 3200 K for 4.5 ps, cooled it to 1400 K in 9 ps and then to 100 K, and relaxed it. r²SCAN at 500 eV (PAW, Γ point, dipole correction) then relaxed it for up to 12 steps, towards 0.12 eV/Å. Atoms tagged 0 stayed where the potentials put them, and those tagged 2 moved as one body. The undoped stacks' and crystalline oxides' values were calculated beforehand in the DFT code, with the same PAW files. A threshold shift is the vacuum step of a blank, which is the same stack with a layer of HfO₂, less this stack's. In trials with C alone, no chain of bonds joined the silica to the hafnia in 12 of 16 cells. The shift of such a cell is that of two separate faces with the oxide between them, and not of a bonded gate stack. About half of the carbon was free CO₂.", "check_against_measurements": "This method missed its check: for six elements, differences between mean shifts were 0.32 V off, where 0.25 was allowed and predicting no change gives 0.44. That supports a large change's direction, and not its size. The other quantities are unchecked. No measured shift was compared for C. Measured with Sc alone, in other stacks: −0.05 V for a whole film of its oxide, with fixed charge taken out (Adachi et al., ECS Transactions 11(4), 157, 2007).", "limits": "There is no silicon channel, gate metal or fixed charge, and the layer was put at the interface by hand. The potentials have no explicit long-range electrostatics. PET-MAD's energies favour large dipoles more than r²SCAN's do, so it probably exaggerates differences between layers. The slab's free faces can set its gap. The melt's height is fixed by an assumed volume for each oxide, which the added thickness mostly repeats.", "note": "This is one small glass. Its step scatters from glass to glass by 0.6 to 1.2 V, depending on the layer, so only the mean of many is a prediction. A state's shares are as the DFT code divides it among the atoms, and another division would give other shares.", "zero_of_the_shifts": "The blank only adds HfO₂ to HfO₂, which should shift nothing, yet its vacuum step lies 0.26 ± 0.05 V from that of the stack with no layer, for an unknown cause. So the zero of these shifts is unsure by about that much, and those from the blank were mostly more negative than the measured ones. This layer's mean shift is negative from the blank and positive from the stack with no layer, so the calculation doesn't show which way it moves a threshold.", "threshold_shift_of_all_cells_V": {"mean": -0.112, "standard_error": 0.085, "cells": 128, "mean_from_the_stack_with_no_layer": 0.152}, "r2SCAN": {"vacuum_step_hafnia_less_silica_eV": -0.832, "slab_gap_eV": 4.429, "highest_filled_state_shares": {"O": 0.95, "Si": 0.0, "Hf": 0.04, "C": 0.0, "Sc": 0.0}, "lowest_empty_state_shares": {"O": 0.42, "Si": 0.01, "Hf": 0.45, "C": 0.01, "Sc": 0.1}, "threshold_shift_V": -0.99, "largest_force_left_eV_per_angstrom": 0.042, "dopants": {"C": {"effective_coordination_number": 2.95, "oxygen_bond_angstrom": 1.285, "share_of_its_oxygens_on_Si": 0.0, "share_of_its_oxygens_on_Hf": 0.83}, "Sc": {"effective_coordination_number": 4.54, "oxygen_bond_angstrom": 2.048, "share_of_its_oxygens_on_Si": 0.23, "share_of_its_oxygens_on_Hf": 0.73}}, "Si_O_Si_bridges": 44, "oxygens_on_one_Si": 8, "O_O_bonds": 0}, "structure_from_the_learned_potentials": {"cell_angstrom": [10.5, 10.5, 29.0], "elements": "O O Si O O O O O O Si Si Si Si O O Si O Si O O O Si Si O O Si O O Si O O O O Si O Si Si O O Si O O O O O O O O Si O O O Si O O O O Si Si Si Si O Si Si O O O O O Si O O Hf O O Hf O Hf Hf O O O Hf Hf O O Hf O Hf O Hf O O O Hf O Hf O O O O O Hf O O O O O O O O O O O O O O O O Hf O O Hf Hf O O O Hf O O Hf Hf O O O Hf O O Hf Hf O Hf Hf Hf O O O O C O O O Sc Sc C O Sc O O Sc Sc O O O Sc", "tags": "110010010100100011101110111010101001111001101001011001010110000100111010212121212121211122222212111112212222111211112111111211222211222212212122111111111111111111111", "positions_angstrom": [[8.41, 2.938, 13.524], [4.526, 8.63, 9.842], [0.344, 5.976, 6.148], [9.718, 9.804, 5.337], [4.613, 1.417, 10.765], [4.152, 6.838, 7.835], [7.251, 0.693, 5.221], [8.916, 5.588, 13.889], [0.529, 8.757, 7.456], [7.206, 9.27, 12.91], [0.458, 9.596, 8.828], [3.5, 6.407, 6.408], [5.454, 5.396, 11.876], [6.832, 5.11, 6.698], [0.654, 3.058, 7.88], [5.507, 4.121, 6.567], [6.77, 0.048, 9.694], [9.603, 8.601, 11.293], [7.443, 5.14, 9.04], [6.113, 8.684, 7.841], [2.238, 2.3, 9.85], [6.197, 4.051, 9.316], [8.127, 6.43, 12.76], [4.323, 5.068, 5.951], [0.53, 8.889, 12.016], [1.93, 9.409, 11.366], [7.407, 7.735, 13.405], [5.189, 3.599, 8.075], [0.742, 2.1, 9.206], [5.562, 2.706, 5.695], [7.045, 5.365, 12.199], [8.28, 10.356, 7.424], [6.997, 1.34, 12.02], [6.818, 10.139, 8.108], [4.544, 0.043, 5.305], [3.058, 1.768, 11.146], [3.764, 3.509, 13.647], [5.763, 9.371, 12.15], [9.696, 9.038, 9.73], [5.759, 1.071, 5.858], [3.595, 9.379, 7.455], [5.091, 6.928, 11.719], [6.823, 2.662, 9.848], [9.48, 6.137, 7.078], [2.602, 3.952, 14.76], [8.721, 3.647, 7.429], [3.735, 7.748, 5.446], [1.747, 9.2, 9.766], [0.486, 8.895, 5.821], [10.123, 2.202, 10.365], [9.106, 7.076, 11.602], [1.92, 6.02, 6.626], [4.563, 8.34, 8.259], [7.421, 4.018, 15.583], [1.916, 9.595, 5.377], [5.225, 4.627, 10.482], [0.292, 7.362, 5.252], [4.649, 8.415, 11.43], [6.239, 1.331, 10.575], [8.717, 0.44, 5.953], [3.476, 9.358, 5.827], [0.119, 4.393, 5.67], [10.071, 3.192, 6.664], [8.73, 4.124, 14.61], [9.642, 1.796, 5.951], [0.574, 0.648, 8.452], [3.157, 8.59, 12.024], [2.281, 0.447, 11.662], [2.975, 2.802, 12.402], [8.234, 5.179, 7.565], [8.51, 9.635, 11.946], [5.866, 0.78, 7.454], [6.617, 5.904, 22.252], [1.885, 8.41, 17.9], [4.868, 7.018, 21.961], [8.51, 10.38, 16.03], [6.616, 4.531, 23.724], [4.857, 4.172, 19.593], [1.37, 3.24, 23.352], [1.142, 8.53, 15.277], [3.119, 4.532, 23.723], [5.149, 7.993, 18.813], [8.368, 8.491, 23.348], [3.042, 1.695, 17.983], [1.371, 9.746, 21.765], [7.005, 1.302, 16.05], [8.452, 4.208, 19.574], [10.315, 3.145, 19.673], [3.117, 5.904, 22.25], [3.118, 9.781, 23.724], [10.118, 0.658, 22.248], [10.118, 4.534, 23.725], [3.118, 2.09, 23.779], [6.618, 7.34, 23.777], [1.412, 9.599, 19.628], [1.37, 4.495, 21.768], [2.775, 9.459, 16.353], [10.126, 5.676, 20.041], [10.266, 8.43, 19.645], [3.719, 7.366, 16.493], [9.99, 1.064, 16.029], [8.366, 4.496, 21.769], [8.368, 3.24, 23.352], [10.088, 0.433, 20.116], [10.118, 2.092, 23.776], [3.117, 7.34, 23.775], [4.868, 1.769, 21.962], [10.118, 7.343, 23.776], [10.24, 3.885, 15.27], [4.02, 10.337, 17.765], [0.132, 1.316, 13.282], [8.366, 9.745, 21.764], [6.611, 5.633, 20.134], [1.339, 0.485, 18.148], [8.591, 2.86, 17.925], [3.154, 0.56, 20.065], [8.368, 7.02, 21.96], [3.108, 5.653, 20.161], [4.794, 5.478, 18.141], [6.768, 2.906, 17.158], [3.067, 8.442, 20.082], [8.01, 7.99, 18.636], [1.35, 4.697, 16.172], [6.618, 0.655, 22.252], [3.004, 3.148, 19.5], [4.773, 2.712, 17.65], [10.117, 9.784, 23.718], [1.369, 8.491, 23.348], [4.868, 9.742, 21.767], [1.37, 1.772, 21.961], [8.475, 9.607, 19.688], [1.383, 4.366, 19.669], [4.869, 4.493, 21.766], [6.619, 2.09, 23.778], [6.619, 9.782, 23.723], [4.869, 8.488, 23.35], [1.617, 5.599, 18.011], [8.368, 1.771, 21.96], [3.118, 0.655, 22.252], [3.322, 7.013, 18.63], [1.368, 7.02, 21.96], [4.728, 9.739, 19.659], [10.117, 5.906, 22.252], [4.869, 3.239, 23.35], [4.52, 4.823, 13.055], [7.4, 10.255, 14.178], [5.978, 7.451, 16.24], [4.9, 2.532, 14.22], [0.159, 7.913, 15.787], [8.597, 0.105, 17.972], [0.219, 6.671, 16.155], [8.337, 5.499, 18.054], [0.937, 1.84, 14.919], [9.246, 1.654, 12.042], [4.845, 7.89, 15.993], [6.594, 0.0, 20.054], [6.686, 1.828, 14.025], [1.456, 3.037, 17.232], [6.618, 3.237, 19.308], [9.777, 6.921, 18.424], [10.118, 1.6, 18.286], [2.493, 0.847, 15.779], [4.574, 8.961, 15.309], [9.533, 8.512, 16.017], [6.568, 6.635, 18.292]]}, "structure_after_r2SCAN": {"cell_angstrom": [10.5, 10.5, 29.0], "elements": "O O Si O O O O O O Si Si Si Si O O Si O Si O O O Si Si O O Si O O Si O O O O Si O Si Si O O Si O O O O O O O O Si O O O Si O O O O Si Si Si Si O Si Si O O O O O Si O O Hf O O Hf O Hf Hf O O O Hf Hf O O Hf O Hf O Hf O O O Hf O Hf O O O O O Hf O O O O O O O O O O O O O O O O Hf O O Hf Hf O O O Hf O O Hf Hf O O O Hf O O Hf Hf O Hf Hf Hf O O O O C O O O Sc Sc C O Sc O O Sc Sc O O O Sc", "tags": "110010010100100011101110111010101001111001101001011001010110000100111010212121212121211122222212111112212222111211112111111211222211222212212122111111111111111111111", "positions_angstrom": [[8.454, 2.926, 13.444], [4.508, 8.665, 9.827], [0.344, 5.976, 6.148], [9.718, 9.804, 5.337], [4.67, 1.415, 10.663], [4.152, 6.838, 7.835], [7.251, 0.693, 5.221], [8.962, 5.579, 13.831], [0.529, 8.757, 7.456], [7.206, 9.245, 12.857], [0.458, 9.596, 8.828], [3.5, 6.407, 6.408], [5.5, 5.387, 11.842], [6.832, 5.11, 6.698], [0.654, 3.058, 7.88], [5.507, 4.121, 6.567], [6.808, 0.022, 9.686], [9.63, 8.604, 11.275], [7.448, 5.144, 9.036], [6.113, 8.684, 7.841], [2.286, 2.272, 9.781], [6.225, 4.027, 9.301], [8.171, 6.425, 12.712], [4.323, 5.068, 5.951], [0.542, 8.948, 11.996], [1.962, 9.417, 11.35], [7.426, 7.715, 13.349], [5.189, 3.599, 8.075], [0.772, 2.097, 9.188], [5.562, 2.706, 5.695], [7.095, 5.371, 12.131], [8.28, 10.356, 7.424], [7.022, 1.339, 11.969], [6.818, 10.139, 8.108], [4.544, 0.043, 5.305], [3.128, 1.763, 11.066], [3.814, 3.509, 13.558], [5.759, 9.348, 12.117], [9.699, 9.029, 9.709], [5.759, 1.071, 5.858], [3.595, 9.379, 7.455], [5.111, 6.901, 11.608], [6.894, 2.638, 9.774], [9.48, 6.137, 7.078], [2.616, 3.932, 14.62], [8.721, 3.647, 7.429], [3.735, 7.748, 5.446], [1.752, 9.205, 9.753], [0.486, 8.895, 5.821], [10.168, 2.231, 10.343], [9.174, 7.068, 11.577], [1.92, 6.02, 6.626], [4.563, 8.34, 8.259], [7.432, 4.002, 15.466], [1.916, 9.595, 5.377], [5.26, 4.55, 10.491], [0.292, 7.362, 5.252], [4.646, 8.392, 11.404], [6.29, 1.328, 10.525], [8.717, 0.44, 5.953], [3.476, 9.358, 5.827], [0.119, 4.393, 5.67], [10.071, 3.192, 6.664], [8.758, 4.11, 14.527], [9.642, 1.796, 5.951], [0.574, 0.648, 8.452], [3.152, 8.538, 12.001], [2.395, 0.436, 11.632], [3.067, 2.845, 12.272], [8.234, 5.179, 7.565], [8.506, 9.609, 11.9], [5.866, 0.78, 7.454], [6.666, 5.855, 22.052], [1.96, 8.395, 17.683], [4.917, 6.969, 21.761], [8.55, 10.347, 15.903], [6.665, 4.482, 23.524], [4.879, 4.123, 19.409], [1.419, 3.192, 23.152], [1.232, 8.533, 15.052], [3.168, 4.483, 23.523], [5.212, 7.946, 18.6], [8.417, 8.442, 23.148], [3.073, 1.653, 17.848], [1.42, 9.697, 21.566], [7.046, 1.286, 15.953], [8.502, 4.182, 19.402], [10.364, 3.11, 19.496], [3.166, 5.855, 22.05], [3.166, 9.732, 23.524], [10.167, 0.609, 22.048], [10.167, 4.485, 23.525], [3.167, 2.042, 23.579], [6.667, 7.292, 23.577], [1.46, 9.552, 19.429], [1.418, 4.446, 21.569], [2.87, 9.44, 16.15], [10.167, 5.644, 19.849], [10.325, 8.376, 19.428], [3.793, 7.331, 16.29], [10.007, 1.052, 15.898], [8.415, 4.447, 21.57], [8.417, 3.191, 23.152], [10.135, 0.374, 19.925], [10.167, 2.043, 23.576], [3.166, 7.291, 23.575], [4.917, 1.72, 21.762], [10.167, 7.294, 23.576], [10.257, 3.857, 15.181], [4.081, 10.311, 17.572], [0.182, 1.297, 13.176], [8.415, 9.696, 21.564], [6.672, 5.614, 19.924], [1.377, 0.46, 17.979], [8.608, 2.815, 17.792], [3.209, 0.509, 19.863], [8.416, 6.971, 21.761], [3.166, 5.615, 19.957], [4.846, 5.418, 17.938], [6.789, 2.89, 17.047], [3.123, 8.392, 19.879], [8.068, 7.948, 18.402], [1.384, 4.686, 16.019], [6.667, 0.606, 22.052], [3.016, 3.104, 19.353], [4.809, 2.667, 17.57], [10.166, 9.735, 23.518], [1.418, 8.442, 23.148], [4.917, 9.693, 21.567], [1.418, 1.723, 21.762], [8.529, 9.536, 19.502], [1.418, 4.337, 19.488], [4.918, 4.444, 21.567], [6.668, 2.042, 23.578], [6.668, 9.733, 23.523], [4.918, 8.439, 23.151], [1.645, 5.592, 17.833], [8.417, 1.722, 21.761], [3.167, 0.606, 22.053], [3.382, 6.978, 18.427], [1.417, 6.972, 21.76], [4.788, 9.683, 19.456], [10.166, 5.857, 22.053], [4.918, 3.191, 23.15], [4.592, 4.845, 13.052], [7.406, 10.246, 14.1], [6.047, 7.375, 16.022], [4.917, 2.508, 14.148], [0.256, 7.914, 15.569], [8.635, 0.071, 17.823], [0.322, 6.667, 15.916], [8.407, 5.448, 17.85], [0.978, 1.827, 14.823], [9.272, 1.654, 11.99], [4.921, 7.837, 15.783], [6.647, -0.064, 19.856], [6.713, 1.824, 13.962], [1.509, 3.01, 17.059], [6.66, 3.203, 19.188], [9.829, 6.881, 18.202], [10.149, 1.56, 18.127], [2.537, 0.822, 15.612], [4.668, 8.914, 15.1], [9.639, 8.516, 15.834], [6.626, 6.58, 18.076]]}, "run_times": ["melt and quench of 2 cells with the learned potential PET-MAD, 64 runs (165 atoms): 2,082 to 5,912 s each on 4 vCPUs (AMD EPYC, Intel Xeon).", "r²SCAN relaxation, 128 runs (165 atoms): 123 to 1,053 s each on 16 vCPUs (AMD EPYC, Intel Xeon).", "HSE06 single point, 4 runs (165 atoms): 531 to 640 s each on 16 vCPUs (AMD EPYC, Intel Xeon)."]}